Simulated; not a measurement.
{"formula": "Ti6RuAs2", "space_group": "P-62m", "property": "orbital make-up of the electronic states", "method": {"name": "r²SCAN, with Löwdin's projections of the states", "program": "our DFT code", "known_error": "In our tests on 61 crystals, our DFT code and VASP agreed within 0.05 eV on a centre and 1 point on a share nine times in ten, but another choice of orbitals often changes a share by 10 to 60% of itself, and typically moves a centre by 0.1 eV, or by 0.3 for an early metal's d and 0.7 for a metal's p."}, "notes": ["Our DFT code projects the states on free atoms' orbitals, made orthogonal by Löwdin's method, and our own script averages over energy, so counts and shares are approximate.", "A shell's centre is the mean energy of the middle 80% of its filled states, over all its element's atoms, and its marks are the means around their 10% and 90% points. Its count includes its share of the bonds, so a formally empty shell has one too.", "Energies are from the Fermi level, and states are counted down to −12 eV, or −17 for Ti 3d, As 4s and As 4p. A shell may have gaps between its marks, so its centre is a mean and needn't be a level. Weight in a distant band can pull a mark far out, and the centre too.", "Densities of states are of both spins, and are converged to about 5%, except beside narrow peaks and in dips. Those at the Fermi level are averaged over about 0.1 eV, so beside a steep edge they take in its tail.", "The rest of the states lies in shells that aren't named, such as most elements' outer s, or in no orbital, as between the atoms. Most metals' empty p shells aren't projected on, so their neighbours' counts and shares take in part of that weight."], "caution": "The crystal's structure or ground state is in some doubt; see the notes after the results.", "structure": {"cell": {"a": 7.044, "c": 3.359}, "sites": [["Ti", "3f", 0.4135, 0, 0], ["Ti", "3g", 0.7409, 0, 0.5], ["Ru", "1a", 0, 0, 0], ["As", "2d", "1/3", "2/3", 0.5]], "relaxed_in": "r²SCAN", "starting_structure": "a calculated one from the Alexandria database"}, "values": {"filled_shells": {"Ti 3d": {"electrons_per_atom": 2.9, "centre_eV": -1.65, "lower_mark_eV": -4.3, "upper_mark_eV": -0.3}, "Ru 4d": {"electrons_per_atom": 7.4, "centre_eV": -3.03, "lower_mark_eV": -3.9, "upper_mark_eV": -1.7}, "As 4s": {"electrons_per_atom": 1.6, "centre_eV": -11.96, "lower_mark_eV": -12.6, "upper_mark_eV": -9.5}, "As 4p": {"electrons_per_atom": 3.9, "centre_eV": -4.15, "lower_mark_eV": -5.7, "upper_mark_eV": -2.0}}, "states_at_the_fermi_level_per_eV_per_atom": 0.88, "mean_states_per_eV_per_atom_in_ranges_from_the_fermi_level": {"−1.5 to 0 eV": 0.98, "−0.3 to 0 eV": 0.96, "0 to 0.3 eV": 0.84, "0 to 1.5 eV": 0.86}, "shares_at_the_fermi_level_percent": {"Ti 3d": 82, "Ru 4d": 7, "As 4p": 1, "the rest": 10}, "states_at_the_fermi_level_per_eV_per_atom_of_its_element": {"Ti 3d": 1.09, "Ru 4d": 0.52, "As 4s": 0.007, "As 4p": 0.056}}, "ground_state": {"method": "r²SCAN", "program": "our DFT code", "energy_above_hull_meV_per_atom": 105, "magnetic_order": "ferromagnetic", "kind_of_order_is_decided_in_this_method": false}, "notes_on_the_results": {"notes": ["Within 1.5 eV of the Fermi level the density of states, per eV and atom and averaged over about 0.1 eV, is highest (1.48) at the upper end of that range. Within 1.5 eV of the Fermi level it is lowest (0.54) at +0.60 eV.", "The remaining notes are on the crystal's structure and ground state.", "The magnetic order is undecided, since the lowest states are too close to rank with confidence. DFT often gives a metal weak moments that the real one lacks, so this one's may not be real."]}, "run_times": {"this_property": ["Our DFT code, r²SCAN single point with density of states (9 atoms, 396 k-points, 2,420-point k-mesh for the density of states, spin-polarised): 2.0 min on 16 vCPUs (Intel Xeon)."]}}